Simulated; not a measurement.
{"formula": "PbThI6", "space_group": "P-31c", "property": "orbital make-up of the electronic states", "method": {"name": "r²SCAN+rVV10, with Löwdin's projections of the states", "program": "our DFT code", "known_error": "In our tests on 61 crystals, our DFT code and VASP agreed within 0.05 eV on a centre and 1 point on a share nine times in ten, but another choice of orbitals often changes a share by 10 to 60% of itself, and typically moves a centre by 0.1 eV, or by 0.3 for an early metal's d and 0.7 for a metal's p."}, "notes": ["Our DFT code projects the states on free atoms' orbitals, made orthogonal by Löwdin's method, and our own script averages over energy, so counts and shares are approximate.", "A shell's centre is the mean energy of the middle 80% of its filled states, over all its element's atoms, and its marks are the means around their 10% and 90% points. Its count includes its share of the bonds, so a formally empty shell has one too.", "Energies are from the valence-band top, and states are counted down to −12 eV, or −17 for Pb 6s, Pb 6p, Th 6d and I 5p. A shell may have gaps between its marks, so its centre is a mean and needn't be a level. Weight in a distant band can pull a mark far out, and the centre too.", "The shares of the highest filled and the lowest empty state are means over any states that are degenerate with them. Those within 0.3 eV can differ, since a flatter band nearby can outweigh that state.", "In reality the 5f states of Th are much changed by spin–orbit coupling and by correlation, which are left out, so their figures are only a rough guide.", "The rest of the states lies in shells that aren't named, such as most elements' outer s, or in no orbital, as between the atoms. Most metals' empty p shells aren't projected on, so their neighbours' counts and shares take in part of that weight.", "The d shell of Th is wide enough to take in part of the neighbours' states, so its weight in the filled states can be too high.", "The f shell of Th is empty in the free atom, so its count is mixed in from other states, and its weight in the filled states depends much on the projection.", "r²SCAN puts the empty f levels of Th too low, so their share of the lowest empty states can be too high.", "These states are calculated without spin–orbit coupling, which would split I 5p, Pb 6p, Th 5f and Th 6d.", "The remaining notes are on the crystal's structure and ground state.", "A real form can lie above another if it is made at high pressure or temperature. DFT can also misrank two forms, as r²SCAN puts rutile above anatase, and hcp Co above bcc.", "Without spin–orbit coupling, the gap in r²SCAN+rVV10 of a halide of Tl or Pb is typically about 10% too narrow.", "With spin–orbit coupling a gap in r²SCAN+rVV10 is usually too narrow, so it needn't be nearer the real one than the gap without."], "caution": "The crystal's structure or ground state is in some doubt; see the notes after the results.", "structure": {"cell": {"a": 7.624, "c": 14.1}, "sites": [["Pb", "2b", 0, 0, 0], ["Th", "2c", "1/3", "2/3", 0.25], ["I", "12i", -0.0087, 0.3456, 0.1267]], "relaxed_in": "r²SCAN+rVV10", "starting_structure": "a calculated one from the Materials Project"}, "values": {"filled_shells": {"Pb 6s": {"electrons_per_atom": 2.0, "centre_eV": -7.0, "lower_mark_eV": -8.8, "upper_mark_eV": -1.8}, "Pb 6p": {"electrons_per_atom": 1.6, "centre_eV": null, "lower_mark_eV": null, "upper_mark_eV": -1.3}, "Th 6d": {"electrons_per_atom": 2.3, "centre_eV": null, "lower_mark_eV": null, "upper_mark_eV": -1.0}, "Th 5f": {"electrons_per_atom": 0.6, "centre_eV": -0.99, "lower_mark_eV": -3.2, "upper_mark_eV": -0.4}, "I 5p": {"electrons_per_atom": 5.2, "centre_eV": -1.42, "lower_mark_eV": -2.8, "upper_mark_eV": -0.4}}, "shares_within_0.3_eV_of_the_valence_band_top_percent": {"I 5p": 88, "Pb 6s": 8, "Th 5f": 2, "Th 6d": 1, "Pb 6p": 1, "the rest": 1}, "shares_within_0.3_eV_of_the_conduction_band_bottom_percent": {"Th 6d": 33, "Pb 6p": 29, "Th 5f": 25, "I 5p": 5, "the rest": 7}, "shares_of_the_highest_filled_state_percent": {"I 5p": 82, "Pb 6s": 14, "Th 5f": 3, "the rest": 1}, "shares_of_the_lowest_empty_state_percent": {"Th 6d": 55, "Pb 6p": 33, "I 5p": 4, "Th 5f": 1, "the rest": 7}}, "ground_state": {"method": "r²SCAN+rVV10", "program": "our DFT code", "energy_above_hull_meV_per_atom": 49, "magnetic_order": "none"}, "notes_on_the_results": {"notes": ["Part of Pb 6p lies far down, among the s bands, which pull its lower mark down to −11.4 eV, and can pull its centre too, which comes out at −3.39 eV, so neither is given as a value.", "Part of Th 6d lies far down, among the s bands, which pull its lower mark down to −10.7 eV, and can pull its centre too, which comes out at −2.84 eV, so neither is given as a value.", "The remaining notes are on the crystal's structure and ground state.", "The crystal lies 49 meV per atom above another structure of this formula, one from our own calculations in space group P2_1/m."]}, "run_times": {"this_property": ["Our DFT code, r²SCAN+rVV10 single point with density of states (16 atoms, 48 k-points, 324-point k-mesh for the density of states): 39 s on 16 vCPUs (AMD EPYC)."]}}